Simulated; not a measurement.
{"formula": "CaCr6S8", "space_group": "R-3", "property": "electric field gradients and quadrupole couplings", "method": {"name": "r²SCAN", "program": "dft", "known_error": "In our tests on 74 crystals, none a known magnet or with a U, 83 quadrupole couplings lay typically 10% from the measured ones, but small ones can be far off, and in four salts with nearly degenerate d orbitals Fe's Mössbauer splittings were mostly 1.6 to 3 times too large."}, "notes": ["The gradients are for atoms at rest. Vzz is the tensor's principal value of largest size. A coupling is the size of eQVzz/h, for the isotope's tabulated quadrupole moment Q (Stone, IAEA, INDC(NDS)-0833, 2021). A site's number counts its element's sites in the structure's order.", "The remaining notes are on the crystal's structure and ground state.", "r²SCAN can give a metal moments that are too large, or that the real one lacks, and can choose the wrong order.", "r²SCAN's large moments on Cr made several metals' volumes over 5% too large in our tests.", "r²SCAN puts the magnetic metals Cr, Fe and Co too low in energy beside many of their compounds, so this crystal's energy above the hull may be too high."], "caution": "Some of these results are doubtful; see the notes after them.", "structure": {"cell": {"a": 9.244, "c": 11.136}, "sites": [["Ca", "3a", 0, 0, 0], ["Cr", "18f", 0.0195, 0.1922, 0.3927], ["S", "6c", 0, 0, 0.2485], ["S", "18f", 0.0184, 0.3895, 0.2517]], "relaxed_in": "r²SCAN", "starting_structure": "a guess, made by putting other elements into another crystal's structure, and relaxing or resizing it with learned potentials"}, "values": {"sites": {"Ca": {"Vzz_1e21_V_per_m2": -3.9, "asymmetry": 0.23, "isotope": "43Ca", "quadrupole_coupling_size_MHz": 3.85, "highest_NQR_line_MHz": 0.821}, "Cr": {"Vzz_1e21_V_per_m2": -2.03, "asymmetry": 0.83, "isotope": "53Cr", "quadrupole_coupling_size_MHz": 7.36, "highest_NQR_line_MHz": 4.08}, "S1": {"Vzz_1e21_V_per_m2": -1.41, "asymmetry": 0.51, "Vzz_axis": "at 39° to its shortest bond (to Cr)", "isotope": "33S", "quadrupole_coupling_size_MHz": 2.37, "highest_NQR_line_MHz": 1.24}, "S2": {"Vzz_1e21_V_per_m2": -3.8, "asymmetry": 0.73, "isotope": "33S", "quadrupole_coupling_size_MHz": 6.38, "highest_NQR_line_MHz": 3.46}}}, "ground_state": {"method": "r²SCAN", "program": "dft", "energy_above_hull_meV_per_atom": 58, "magnetic_order": "antiferromagnetic"}, "notes_on_the_results": {"notes": ["By Löwdin's projections, S1's p orbital along the axis of Vzz holds 1.59 electrons, and the two across it 1.57 each on average; S2's p orbital along the axis of Vzz holds 1.63 electrons, and the two across it 1.56 each on average. These counts move charge from anions to cations, so they compare only between sites with like neighbours, and to about 0.03 electron. In our tests an imbalance of under 0.2 electron followed the gradient poorly.", "At Ca and Cr, a coarser mesh of k-points may change the gradient by up to a quarter, or by 0.04 × 10²¹ V/m² where it is small.", "The gradients are those of the magnetic state, whose order, uneven filling of the orbitals or slight distortion can give a site a gradient or an asymmetry that the structure's symmetry forbids. Where it makes a site's atoms differ, the largest is given. Vzz runs from −3.80 to +2.27 at S2 and from −2.03 to −1.24 at Cr. An NQR line leaves out the hyperfine field of that order, which would split it.", "Where the asymmetry is near 1, Vzz's sign and axis say little.", "The remaining notes are on the crystal's structure and ground state.", "In its magnetic order, a distortion strains the crystal by up to 1.1% and shifts atoms by up to 0.06 Å, which is averaged out in the structure that is given.", "The ground state's bands, in r²SCAN, touch or overlap only slightly, and that functional can close a real gap."]}, "run_times": {"this_property": ["r²SCAN single point with electric field gradients, 2 runs (30 atoms, spin-polarised): 1.8 min (5×5×5 k-mesh) and 3.7 min (6×6×6 k-mesh) on 16 vCPUs (AMD EPYC).", "r²SCAN single point (30 atoms, 210 k-points, spin-polarised): 4.8 min on 16 vCPUs (AMD EPYC).", "Together these used 2.7 vCPU-hours."]}}